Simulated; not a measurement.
{"material": "amorphous Ge₀.₈Ti₀.₂O₂ on Si", "family": "amorphous insulators on silicon, germanium and other cubic channels", "design": {"channel": "Si", "host": "Ge", "guest": "Ti", "share": 0.2, "nitrogen": 0}, "what": "one cell of amorphous Ge₀.₈Ti₀.₂O₂", "formula": "Ti7Ge28O70", "method": "Quenched from the melt with the learned potential PET-MAD, which also gave the vibrations, and relaxed with its cell in r²SCAN (our DFT code). The gap with vibrations is from one snapshot, so its difference from the gap at rest is noisy. A gap is at Γ. It passes over one filled level for every 20 anions, and up to as many empty ones that are spread over fewer than ten atoms. The optical permittivity is from r²SCAN in VASP.", "check_against_measurements": {"summary": "This method failed its check, against internal photoemission from one group on 12 channels and photoemission from seven groups on silicon. Between channels, a change in the insulator's conduction edge over the channel's valence edge was 0.68 eV off (root mean square), where 0.5 was allowed and predicting no change gives 0.70. A change of insulator was 0.69 eV off for electrons, against 0.64, and 0.87 for holes, against 0.92. Without silica, both were about twice as far off as predicting no change. Against internal photoemission, the conduction edges of insulators other than silica lay 0.5 eV too low on silicon, on average, and 0.5 eV too high on germanium. Barriers for holes were 0.7 eV too high on average, and Al₂O₃'s and HfO₂'s on silicon 0.9 to 2.3 eV too high. Nine of the alloy channels weren't compared, SiGe among them. The channel's gap, which the barrier for electrons subtracts, is unchecked, as are the density, the permittivity and the bonds.", "properties": {}}, "caveats": ["By our own rule, a cell is partly crystallised if its cations' strongest Bragg peak is over half a perfect crystal's. Glassy ones have 0.15 to 0.4 of it, and some lie between.", "The hybrid's gaps of these glasses can miss those of real films by about 2 eV either way. Silica's is 9.9 eV against a measured 8.9 (Afanas'ev and Stesmans, 2000)."], "quench_ps": 14.1, "partly_crystallised": false, "density_g_cm3": 3.43, "optical_permittivity_zz": 2.8, "gap_ev": {"r2scan": 3.864, "hse06": 5.065, "dielectric_dependent_pbe0": 6.937, "dielectric_dependent_pbe0_with_vibrations": 6.595}, "cations": {"Ge": {"anions_around": 4.214, "median_bond_angstrom": 1.756}, "Ti": {"anions_around": 4.857, "median_bond_angstrom": 1.845}}, "largest_force_left_ev_angstrom": 0.026, "structure_from_learned_potential": {"lattice_angstrom": [[11.924, 0.0, 0.0], [0.0, 11.924, 0.0], [0.0, 0.0, 11.924]], "sites_fractional": [["O", 0.0955, 0.6636, 0.4037], ["Ge", 0.417, 0.8616, 0.4942], ["Ge", 0.4615, 0.163, 0.1225], ["O", 0.3903, 0.4518, 0.6252], ["Ge", 0.6415, 0.8353, 0.6471], ["O", 0.6166, 0.1133, 0.8487], ["O", 0.8408, 0.7447, 0.8025], ["Ge", 0.6858, 0.5951, 0.08], ["O", 0.8445, 0.0502, 0.7697], ["O", 0.3252, 0.7473, 0.4856], ["Ge", 0.838, 0.0073, 0.6279], ["O", 0.3488, 0.4541, 0.8515], ["O", 0.088, 0.7442, 0.763], ["Ge", 0.2038, 0.9669, 0.5897], ["O", 0.6531, 0.8576, 0.2061], ["O", 0.6488, 0.4975, 0.3628], ["O", 0.6945, 0.6999, 0.627], ["O", 0.876, 0.0406, 0.0121], ["O", 0.1579, 0.1058, 0.6108], ["Ge", 0.1671, 0.8673, 0.848], ["O", 0.2776, 0.3755, 0.0842], ["O", 0.7992, 0.3145, 0.4515], ["Ge", 0.3129, 0.485, 0.9876], ["O", 0.4157, 0.2365, 0.2414], ["O", 0.5762, 0.2383, 0.0633], ["O", 0.3995, 0.5856, 0.0451], ["O", 0.4647, 0.3207, 0.4547], ["Ti", 0.9482, 0.0703, 0.878], ["O", 0.6857, 0.732, 0.3817], ["O", 0.5603, 0.1111, 0.3934], ["O", 0.2146, 0.7472, 0.9231], ["Ge", 0.3284, 0.054, 0.9107], ["Ti", 0.7922, 0.7646, 0.2728], ["Ti", 0.5739, 0.6305, 0.3774], ["O", 0.2517, 0.6769, 0.2184], ["O", 0.614, 0.4712, 0.1119], ["O", 0.8926, 0.1092, 0.5367], ["O", 0.5005, 0.2584, 0.6969], ["Ti", 0.5875, 0.9947, 0.2992], ["O", 0.072, 0.1494, 0.825], ["Ge", 0.8456, 0.3495, 0.8013], ["O", 0.2119, 0.974, 0.9441], ["O", 0.2555, 0.5932, 0.6459], ["O", 0.3593, 0.143, 0.0236], ["O", 0.0154, 0.9172, 0.8473], ["O", 0.7002, 0.333, 0.8135], ["Ge", 0.7222, 0.4389, 0.4719], ["Ge", 0.5629, 0.8307, 0.0929], ["O", 0.1704, 0.5398, 0.0174], ["O", 0.6461, 0.8718, 0.7902], ["Ge", 0.6574, 0.3345, 0.141], ["Ge", 0.5826, 0.9737, 0.8704], ["O", 0.4184, 0.818, 0.1127], ["O", 0.8372, 0.5327, 0.7431], ["Ge", 0.6299, 0.2195, 0.7504], ["Ti", 0.7781, 0.974, 0.1161], ["O", 0.8031, 0.3285, 0.116], ["Ge", 0.8564, 0.6095, 0.8724], ["O", 0.1384, 0.5116, 0.7999], ["O", 0.7073, 0.175, 0.633], ["Ge", 0.4974, 0.3611, 0.5913], ["Ti", 0.1172, 0.6323, 0.8837], ["O", 0.728, 0.0509, 0.2346], ["O", 0.5048, 0.8868, 0.3795], ["O", 0.6346, 0.9369, 0.0084], ["Ge", 0.1835, 0.1862, 0.7331], ["Ge", 0.3838, 0.68, 0.1571], ["O", 0.2034, 0.3257, 0.6921], ["O", 0.64, 0.2971, 0.2809], ["Ge", 0.1433, 0.43, 0.1196], ["O", 0.9776, 0.6414, 0.9453], ["O", 0.7785, 0.6382, 0.185], ["Ge", 0.1943, 0.5918, 0.325], ["Ge", 0.3477, 0.6031, 0.5305], ["O", 0.5018, 0.0317, 0.179], ["Ge", 0.959, 0.8099, 0.7442], ["Ge", 0.8199, 0.6243, 0.6242], ["Ge", 0.827, 0.2354, 0.5697], ["O", 0.2338, 0.9118, 0.7236], ["O", 0.3093, 0.1451, 0.7985], ["O", 0.1215, 0.4823, 0.2526], ["O", 0.9054, 0.7881, 0.3777], ["Ge", 0.909, 0.3308, 0.0178], ["O", 0.9459, 0.6981, 0.6063], ["O", 0.9069, 0.4351, 0.9081], ["Ge", 0.5191, 0.2429, 0.3464], ["O", 0.939, 0.901, 0.63], ["O", 0.4879, 0.6446, 0.2539], ["O", 0.4391, 0.9585, 0.8852], ["O", 0.8243, 0.5358, 0.5096], ["Ge", 0.2619, 0.4613, 0.7239], ["O", 0.597, 0.7021, 0.0354], ["O", 0.7421, 0.5685, 0.9488], ["O", 0.8858, 0.2345, 0.9061], ["O", 0.1152, 0.8832, 0.5061], ["O", 0.6364, 0.4133, 0.5899], ["O", 0.8603, 0.8635, 0.1685], ["O", 0.9022, 0.3119, 0.6726], ["Ti", 0.0166, 0.7697, 0.4766], ["O", 0.7173, 0.9412, 0.5772], ["O", 0.3319, 0.9786, 0.5186], ["O", 0.5015, 0.8411, 0.614], ["O", 0.0367, 0.3346, 0.0868], ["O", 0.2921, 0.5294, 0.4125], ["O", 0.4953, 0.6102, 0.505]]}, "structure_after_r2scan": {"lattice_angstrom": [[12.193, -0.415, 0.205], [-0.415, 11.761, 0.161], [0.205, 0.161, 11.796]], "sites_fractional": [["O", 0.11, 0.6344, 0.4216], ["Ge", 0.424, 0.8495, 0.4983], ["Ge", 0.4562, 0.156, 0.1276], ["O", 0.3984, 0.4603, 0.6245], ["Ge", 0.6442, 0.8338, 0.6488], ["O", 0.6186, 0.1211, 0.8451], ["O", 0.8436, 0.7444, 0.8023], ["Ge", 0.6836, 0.5999, 0.0807], ["O", 0.8429, 0.0522, 0.7656], ["O", 0.3295, 0.733, 0.4938], ["Ge", 0.8477, 0.0116, 0.6229], ["O", 0.3318, 0.4543, 0.8518], ["O", 0.0838, 0.7478, 0.7668], ["Ge", 0.2194, 0.9619, 0.5888], ["O", 0.6475, 0.8635, 0.1947], ["O", 0.6579, 0.5216, 0.3548], ["O", 0.6945, 0.6983, 0.6342], ["O", 0.8696, 0.0421, 0.0101], ["O", 0.1753, 0.1003, 0.6053], ["Ge", 0.1613, 0.8697, 0.8513], ["O", 0.2548, 0.3608, 0.0841], ["O", 0.8007, 0.3314, 0.4412], ["Ge", 0.2991, 0.4783, 0.9913], ["O", 0.4107, 0.2252, 0.2488], ["O", 0.5735, 0.237, 0.0704], ["O", 0.3971, 0.569, 0.05], ["O", 0.4536, 0.3022, 0.4664], ["Ti", 0.9429, 0.0725, 0.8733], ["O", 0.7097, 0.7529, 0.3821], ["O", 0.5496, 0.0974, 0.3942], ["O", 0.207, 0.7484, 0.9264], ["Ge", 0.3289, 0.0569, 0.9087], ["Ti", 0.8206, 0.7634, 0.2783], ["Ti", 0.5843, 0.6531, 0.3698], ["O", 0.2591, 0.66, 0.2269], ["O", 0.6097, 0.4728, 0.1221], ["O", 0.8908, 0.1253, 0.5292], ["O", 0.5012, 0.2683, 0.7057], ["Ti", 0.5813, 0.9886, 0.294], ["O", 0.0706, 0.152, 0.82], ["Ge", 0.8474, 0.3621, 0.7933], ["O", 0.2087, 0.9757, 0.9466], ["O", 0.2512, 0.5823, 0.642], ["O", 0.3617, 0.1417, 0.0241], ["O", 0.0148, 0.9215, 0.8469], ["O", 0.7047, 0.3424, 0.809], ["Ge", 0.7232, 0.4515, 0.4601], ["Ge", 0.5616, 0.8281, 0.084], ["O", 0.1641, 0.5362, 0.0266], ["O", 0.64, 0.875, 0.7905], ["Ge", 0.6511, 0.3363, 0.1483], ["Ge", 0.5765, 0.9792, 0.864], ["O", 0.4193, 0.8062, 0.1023], ["O", 0.8398, 0.5339, 0.7435], ["Ge", 0.63, 0.2313, 0.7446], ["Ti", 0.768, 0.9805, 0.1214], ["O", 0.7924, 0.3313, 0.1155], ["Ge", 0.8572, 0.6085, 0.8768], ["O", 0.1251, 0.5078, 0.8084], ["O", 0.7018, 0.1858, 0.6246], ["Ge", 0.4954, 0.3656, 0.5911], ["Ti", 0.1091, 0.6309, 0.8926], ["O", 0.7134, 0.0676, 0.2256], ["O", 0.5139, 0.8599, 0.3785], ["O", 0.6257, 0.9459, 0.0012], ["Ge", 0.1868, 0.1814, 0.7291], ["Ge", 0.3879, 0.6667, 0.1593], ["O", 0.1999, 0.3249, 0.6847], ["O", 0.629, 0.3037, 0.2931], ["Ge", 0.1295, 0.4173, 0.1269], ["O", 0.9726, 0.6472, 0.954], ["O", 0.7814, 0.6529, 0.1743], ["Ge", 0.2015, 0.5665, 0.3354], ["Ge", 0.3566, 0.5867, 0.5326], ["O", 0.4903, 0.0224, 0.182], ["Ge", 0.9632, 0.8167, 0.7403], ["Ge", 0.8176, 0.6307, 0.6267], ["Ge", 0.8246, 0.2483, 0.5606], ["O", 0.2406, 0.9144, 0.7278], ["O", 0.3069, 0.155, 0.8], ["O", 0.12, 0.4598, 0.2656], ["O", 0.9433, 0.7667, 0.3655], ["Ge", 0.8975, 0.3291, 0.0149], ["O", 0.9469, 0.7075, 0.6074], ["O", 0.9047, 0.4422, 0.9083], ["Ge", 0.5091, 0.2317, 0.3549], ["O", 0.9505, 0.9166, 0.6279], ["O", 0.4985, 0.6466, 0.2464], ["O", 0.4339, 0.9654, 0.8754], ["O", 0.8239, 0.5505, 0.5068], ["Ge", 0.2438, 0.4605, 0.7317], ["O", 0.6027, 0.7035, 0.0266], ["O", 0.7393, 0.5632, 0.9509], ["O", 0.8832, 0.2388, 0.8973], ["O", 0.1307, 0.8719, 0.5103], ["O", 0.6337, 0.4191, 0.5778], ["O", 0.8577, 0.8948, 0.1974], ["O", 0.9017, 0.3245, 0.6625], ["Ti", 0.039, 0.7509, 0.4748], ["O", 0.7295, 0.9389, 0.5739], ["O", 0.348, 0.9696, 0.5165], ["O", 0.5079, 0.8369, 0.616], ["O", 0.0165, 0.3291, 0.0916], ["O", 0.3023, 0.5103, 0.4148], ["O", 0.5022, 0.619, 0.4939]]}, "run_times": ["r²SCAN and HSE06 on the channel's crystal in our DFT code (8 atoms): 26 s on 16 vCPUs (Intel Xeon).", "melt, quench and vibrations of the glass with PET-MAD, 6 runs (105 atoms): 831 to 1,770 s each on 4 vCPUs (Intel Xeon).", "r²SCAN relaxation of the glass in our DFT code, 6 runs (105 atoms): 227 to 705 s each on 16 vCPUs (Intel Xeon).", "levels of the glass in our DFT code, once with HSE06 and twice with dielectric-dependent PBE0, 6 runs (105 atoms): 500 to 830 s each on 16 vCPUs (AMD EPYC, Intel Xeon).", "melt and quench of the insulator on the channel with PET-MAD, 10 runs (224 atoms): 664 to 1,616 s each on 16 vCPUs (AMD EPYC, Intel Xeon).", "r²SCAN relaxation of the stack in our DFT code, 10 runs (224 atoms): 212 to 462 s each on 16 vCPUs (Intel Xeon)."]}